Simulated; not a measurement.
{"material": "an amorphous solid of 57.5% CaO, 27.7% Al₂O₃, 7.9% SiO₂, 6.9% MgO by moles", "nominal_atomic_percent": {"Al": 19.03, "Ca": 19.76, "Mg": 2.38, "O": 56.12, "Si": 2.72}, "how_its_cells_were_made": "The learned potential PET-MAD-S 1.6 cooled 6 melts of about 98 atoms (starting temperature 3200 to 3700 K) at 70 to 81 K/ps, with its pressure corrected to DFT's, to 45% of their starting temperature, and then to 300 K in a few ps. VASP, in r²SCAN+rVV10 without spin, then relaxed each glass's atoms and volume at 0 K. Springs kept the hot anions from pairing. So fast a quench leaves more disorder than a real glass has, and the composition may really crystallise or unmix.", "cell": "Number 2 of 6. One cell's values scatter about the glass's.", "atoms_in_the_cell": {"Al": 20, "Ca": 20, "Mg": 3, "O": 57, "Si": 2}, "structure": {"method": "A learned potential's quench, last relaxed in r²SCAN+rVV10 by our DFT code.", "cubic_cell_side_angstrom": 11.141, "positions_angstrom": {"Al": [[6.16, 2.54, 5.55], [9.23, 5.42, 6.94], [6.86, 8.35, 10.62], [9.68, 9.45, 9.61], [2.76, 11.0, 0.59], [1.16, 2.56, 0.4], [5.11, 4.0, 3.04], [1.64, 9.09, 5.01], [5.81, 10.32, 1.64], [11.1, 4.52, 9.44], [6.82, 1.93, 8.44], [4.35, 7.95, 6.38], [10.71, 4.86, 1.31], [3.44, 3.66, 5.74], [7.99, 9.24, 3.57], [7.01, 1.23, 2.92], [10.04, 2.22, 2.6], [5.94, 6.72, 4.05], [4.13, 1.37, 7.31], [9.51, 0.17, 7.98]], "Ca": [[2.92, 4.58, 8.62], [7.35, 8.04, 7.19], [3.79, 0.96, 3.8], [9.3, 2.36, 5.92], [1.18, 3.69, 3.74], [4.29, 10.04, 8.61], [8.56, 0.89, 0.06], [1.71, 8.25, 10.73], [1.17, 6.8, 7.01], [1.21, 0.74, 9.02], [3.14, 8.86, 2.62], [1.21, 0.73, 5.76], [9.31, 7.93, 0.88], [3.05, 5.36, 1.27], [6.78, 10.85, 5.85], [8.73, 5.51, 3.69], [5.31, 2.3, 0.27], [0.06, 10.62, 2.66], [8.01, 4.85, 9.71], [5.89, 6.41, 1.31]], "Mg": [[10.01, 8.79, 6.21], [3.08, 6.1, 4.43], [6.02, 5.03, 6.96]], "O": [[5.81, 8.11, 9.23], [5.03, 4.32, 1.2], [7.54, 6.78, 11.02], [6.72, 3.12, 7.13], [4.11, 10.74, 1.78], [6.61, 10.5, 3.3], [6.46, 5.18, 3.32], [5.03, 1.18, 5.78], [10.13, 0.04, 9.64], [10.83, 1.66, 4.06], [10.08, 6.89, 6.53], [9.24, 9.51, 7.89], [1.79, 7.17, 1.71], [5.14, 3.91, 5.17], [3.39, 4.42, 3.37], [7.43, 1.69, 4.68], [5.9, 8.78, 0.88], [9.03, 4.47, 5.51], [7.96, 0.84, 7.62], [2.65, 1.63, 0.45], [10.02, 3.96, 2.63], [3.7, 3.03, 7.38], [1.19, 4.12, 1.28], [0.95, 3.04, 9.83], [3.6, 7.64, 8.02], [8.15, 9.49, 10.48], [7.34, 7.6, 3.44], [0.69, 9.32, 6.39], [10.72, 8.35, 10.36], [2.22, 10.5, 4.18], [2.95, 7.96, 5.3], [5.39, 9.3, 6.66], [5.51, 2.25, 2.93], [5.3, 1.01, 8.6], [3.84, 6.83, 10.62], [9.86, 4.36, 8.21], [5.53, 6.74, 5.79], [1.13, 5.94, 3.99], [10.47, 6.47, 2.15], [1.59, 9.94, 1.3], [11.02, 1.65, 1.21], [2.75, 10.31, 10.13], [7.67, 5.91, 7.64], [0.6, 8.45, 3.68], [10.74, 1.06, 7.19], [8.38, 9.36, 5.28], [8.51, 1.63, 2.19], [5.05, 5.52, 8.66], [7.26, 2.58, 10.0], [2.49, 2.4, 4.97], [1.12, 5.76, 9.01], [9.22, 9.56, 2.4], [6.53, 0.61, 1.03], [2.79, 0.31, 7.46], [2.7, 5.19, 6.19], [4.46, 7.04, 3.14], [10.07, 4.86, 10.87]], "Si": [[0.7, 7.03, 2.9], [4.59, 6.97, 9.2]]}}, "density": {"method": "The volume that VASP's r²SCAN+rVV10 gave after the learned potential's quench.", "known_error": "It was 4% from the measured density (root mean square) in 45 oxide glasses and dense films.", "g_per_cm3": 2.86}, "thermal_conductivity": {"method": "Calculated by the harmonic theory of Allen and Feldman, in r²SCAN+rVV10 without spin, by our plane-wave PAW DFT code. That relaxed the cell's atoms again at its volume, to 0.003 eV/Å, and found its force constants by perturbation theory, at 500 eV and Γ. They were interpolated to 4×4×4 wavevectors, with the long-ranged forces of the Born charges. A mode's diffusivity sums its couplings to the others by the heat flux, and we gave that sum's delta function a Gaussian's standard deviation of 1.2 meV, which is four spacings of the lower half of the modes. The modes have Bose–Einstein statistics, and the structure is frozen at every temperature. Anharmonicity, the long free paths of sound waves, any electrons' heat and a film's interfaces are left out.", "known_error": "It usually reads low, and it failed its check on films. For about 55 bulk oxide glasses at room temperature, it gave a median 0.8 of the measured value, and 0.65 to 1.1 for eight in ten. About a quarter of those were measured as diffusivities, which we multiplied by our own heat capacities. For 19 oxide and nitride films the median was 0.8 too, but that range was 0.5 to 1.6, and it predicted the changes between one laboratory's films no better than assuming none. In–Zn and In–Ga–Zn oxides read 0.45 to 0.75, and no oxide of Hf or Zr could be checked. Other temperatures are nearly unchecked, and the cold values can be much lower still, as Si₃N₄'s was at 100 K.", "at_300_k_w_per_m_k": 0.987, "along_x_y_and_z_at_300_k_w_per_m_k": [0.973, 1.03, 0.956], "by_temperature_w_per_m_k": {"100 K": 0.509, "150 K": 0.708, "200 K": 0.838, "250 K": 0.926, "300 K": 0.987, "400 K": 1.06, "500 K": 1.11, "600 K": 1.13}}, "dielectric_response": {"method": "Perturbation theory in r²SCAN+rVV10 by our DFT code, on a shifted 2×2×2 mesh, with the ions' part from the harmonic modes at Γ. One soft mode can dominate that part in a cell.", "known_error": "These weren't themselves checked against measurements. In 356 oxide cells both constants were a median 2% above those of a method in VASP, whose static constant erred by about 25% against measured oxides. That one was 1.6 to 1.8 times too high for five of nine films with much La or Zr, and only 0.4 to 0.6 of the four highest measured constants, those of Nb₂O₅, SrTa₂O₆, LaLuO₃ and a bismuth borate.", "electronic_dielectric_constant": 2.83, "static_dielectric_constant": 10.0, "mean_born_charges_e": {"Al": 2.46, "Ca": 2.31, "Mg": 1.94, "O": -1.88, "Si": 2.89}}, "run_times": ["r²SCAN+rVV10 relaxation, perturbation theory with a field and Allen–Feldman sums in our DFT code (102 atoms): 474 s on 16 vCPUs (AMD EPYC)."]}